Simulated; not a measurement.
{"film": "amorphous In–Zn oxide (In:Zn = 1:5)", "defect": "an oxygen vacancy", "method": "Plane-wave PAW DFT in VASP 6.6.1, with the potentials In_d, Ga_d_GW, Zn, O and H, at 450 eV, in a periodic amorphous cell of about 72 metal atoms, made self-consistent at the one k-point (¼, ¼, ¼). Each run begins with a rough one in PBEsol, which in a charged cell gives a BRMIX warning, as it starts from neutral atoms. Every run is a single point at a structure that r²SCAN relaxed in our DFT code, in a cell that a learned potential had quenched. A defect's structure is a minimum from a search about one site. It needn't be the lowest there, nor its charge the stable one. The cell has one defect for about 100 O, and a uniform background cancels any charge. Its O are matched to the perfect film's by the least movement, which also names any vacant site, and a distance from the defect is from the nearest of that site and its H. r²SCAN and LAK are meta-GGAs, and HSE06 is a screened hybrid. A shift is a core electron's binding energy, as XPS sees it, less its element's mean in the perfect cell. An initial-state shift has no hole, and is that of the depth of r²SCAN's 1s level, for the metals too. A shift with the hole comes from the cost in total energy of taking an electron from one atom's O 1s, In 3d, Ga 2p or Zn 2p shell and out of the cell, while the valence electrons relax, without spin, and the atoms and the other core electrons are held. That cost less the 1s level's depth is set against its mean over eight O, or two atoms of that metal, drawn at random from the perfect cell, and the difference is added to the initial-state shift. A defect's cell is aligned with the perfect one on the levels of the half of the atoms that lie furthest from the defect. The atoms described are any hydroxyl's O, the nearest metal to any H on metal and, where electrons are trapped, the nearby metal or pair of metals whose spheres gain most s electrons in r²SCAN. Beside an H, those must also match the metals that hold the electrons in our DFT code. If that leaves no O or no metal, the most changed one is added, which is that within 4 Å whose 1s level the defect moves most, up or down. In, Ga and Zn count as bonded to O within 2.65, 2.35 and 2.5 Å, and to H within 2.45, 2.2 and 2.25, and H to O within 1.3.", "film's_making": "The film is modelled by 6 cubic, periodic and stoichiometric cells of 150 atoms, with no surface and no hydrogen of their own. A learned potential cooled each from a melt, at 30 K/ps from 1,900 to 700 K, at no pressure. Most compositions were cooled more slowly, but those like this one then tend to crystallise. 2 more of this film's cells were dropped for beginning to crystallise. r²SCAN relaxed the cells to zero pressure, though a cube keeps a shear stress of about 1 GPa, and aged them: it put a vacancy (neutral, and +2) or a proton at each O, or a hydride beside each metal atom, relaxed, undid that and relaxed again, and kept any form that was over 0.04 eV lower with no O–O or metal–metal bond. A wider search can still find lower ones. A sputtered or ALD film isn't made so, and its structure may differ.", "known_errors": "An initial-state shift can have the wrong sign beside a defect: in our first 450 or so defects, r²SCAN's hole added 0.4 to 1.0 eV at a hydroxyl, and took 0.3 to 1.0 eV from a metal with trapped electrons, 0.2 ± 0.1 from a hydride's metal and 0.1 ± 0.2 from an O beside a vacancy. Beside a charged defect that was alone, with no free carriers, the shifts would be roughly 0.2 eV higher for each positive charge and lower for each negative one, which can be 100% of them, and that isn't added. The few drawn atoms leave the zero of the shifts with a hole unsure by about 0.04 eV, or 8% of a shift of 0.5 eV. In five defects' cells, a cutoff of 600 eV or four k-points moved r²SCAN's shifts by at most 0.01 eV, or 2% of their mean size. Between gases, such shifts were within about 5% of those of PySCF with all electrons, though each metal had only two or three gases. No larger cell was tried, and no second code has repeated a film.", "lab_check": "Against hydroxyls' measured O 1s shifts in eight crystalline hydroxides and oxyhydroxides, r²SCAN's were 14% (0.16 eV) off on average, mostly too small, which passes our bar of 25%. LAK's and HSE06's were 12% off. In amorphous InGaZnO₄, ZnGa₂O₄ and ZnAl₂O₄, seven separations of O 1s from a metal's line, less the same in that metal's own oxide, were 92% (0.23 eV) off in r²SCAN, which misses that bar, though the sources themselves scatter by 0.1 to 0.3 eV. The shifts of metal–metal bonds in GaSe and InSe had the right sign and were 33% too small, but are too few for a test. No shift at a vacancy or a hydride was checked.", "series": "XPS shifts: oxygen vacancies in amorphous In–Zn oxide (In:Zn = 1:5)", "cell": {"name": "cell 4, site 76", "atoms_with_no_defect": "In12 Zn60 O78", "side_Å": 12.29, "film's_density_g/cm³": 5.92}, "charge": "+2", "metals_about_the_vacant_site_in_the_perfect_film": "InZn3", "atoms_within_4_Å_of_the_defect_or_described_below,_by_their_numbers_in_this_cell,_xyz_in_Å": "the vacant site: 0.00 0.00 0.00; Zn 29: -0.74 1.88 0.17; O 93: -1.56 0.90 -1.19; Zn 52: 1.88 -0.06 1.19; O 88: 0.88 1.74 1.43; O 147: -0.37 -2.43 0.03; Zn 66: -1.60 -1.52 1.10; In 3: 0.89 -1.78 -1.61; O 85: 2.39 -1.66 -0.11; O 91: 2.94 0.99 -0.14; O 125: 1.30 -0.02 -2.90; O 106: -1.03 -1.53 -2.67; In 9: -0.91 0.57 -3.13; O 120: 1.50 -0.73 2.98; O 77: -3.06 -1.52 -0.17; O 131: -1.95 -0.76 2.74; O 132: 0.17 3.36 -0.76; O 82: -1.79 2.37 1.75; Zn 51: -3.37 0.41 -0.89; Zn 58: -1.97 -2.62 -1.37; In 8: 2.10 2.88 0.01; Zn 22: 2.88 0.99 -2.23; Zn 55: -2.80 0.96 2.50; Zn 19: -0.05 2.87 2.73", "atoms": [{"line": "O 1s of atom 147", "is": "the most changed O within 4 Å", "neighbours_(and_how_many_O_each_metal_has)": "Zn at 1.86 Å (3 O), Zn at 1.95 Å (4 O), Zn at 2.14 Å (4 O), In at 2.17 Å (5 O)", "from_the_defect_Å": 2.46, "in_the_perfect_film": "Zn at 1.88 Å (4 O), Zn at 1.94 Å (4 O), Zn at 2.02 Å (4 O), In at 2.15 Å (6 O)", "moved_from_there_Å": 0.29, "initial-state_shift_in_r²SCAN_eV": 0.46, "of_which_the_change_from_the_perfect_film_eV": 0.85, "shift_with_the_hole_eV": {"r²SCAN": 0.49, "LAK": 0.53, "HSE06": 0.52}}, {"line": "Zn 2p of atom 66", "is": "the most changed metal within 4 Å", "neighbours": "O at 1.84, 1.86 and 1.93 Å; nearest metal Zn at 2.73 Å", "from_the_defect_Å": 2.46, "in_the_perfect_film": "O at 1.88, 1.94, 1.99 and 2.02 Å; nearest metal Zn at 2.74 Å", "moved_from_there_Å": 0.48, "initial-state_shift_in_r²SCAN_eV": 1.12, "of_which_the_change_from_the_perfect_film_eV": 1.29, "shift_with_the_hole_eV": {"r²SCAN": 0.94, "LAK": 0.94, "HSE06": 1.03}}], "other_atoms_within_4_Å": {"columns": "the atom (and its neighbours), its distance from the defect in Å, its initial-state shift in r²SCAN, and the change in that from the perfect film, in eV", "rows": ["Zn 29 (4 O) 2.02 0.15 0.39", "O 93 (InZn2) 2.16 0.07 0.32", "Zn 52 (4 O, was 5 O) 2.22 0.68 0.96", "O 88 (InZn3) 2.42 0.15 0.43", "In 3 (5 O, was 6 O) 2.56 0.26 0.49", "O 85 (InZn3) 2.91 0.67 0.53", "O 91 (InZn3) 3.11 0.21 0.15", "O 125 (In3Zn) 3.18 0.72 0.21", "O 106 (In2Zn2) 3.24 0.19 0.15", "In 9 (5 O) 3.31 0.21 0.14", "O 120 (Zn4) 3.41 0.52 0.38", "O 77 (InZn3) 3.42 0.23 0.23", "O 131 (Zn4) 3.44 0.88 0.70", "O 132 (In2Zn2) 3.45 0.08 -0.17", "O 82 (Zn4) 3.45 0.48 0.06", "Zn 51 (4 O) 3.51 0.24 0.26", "Zn 58 (4 O) 3.56 0.34 0.13", "In 8 (5 O) 3.57 0.01 0.03", "Zn 22 (4 O) 3.78 0.08 0.06", "Zn 55 (3 O, was 4 O) 3.87 0.79 0.51", "Zn 19 (4 O) 3.96 0.32 0.36"]}, "initial-state_shifts_in_r²SCAN_of_the_cell's_77_O": {"mean_change_from_the_perfect_film_of_the_12_within_4_Å_eV": 0.32, "greatest_eV": {"here": 0.88, "at_the_same_sites_in_the_perfect_film": 0.67}, "number_over_+0.8_eV": {"here": 1, "at_the_same_sites_in_the_perfect_film": 0}}, "rough_addition_to_the_shifts_beside_the_defect_if_it_were_alone,_with_no_background_or_free_carriers,_as_a_point_charge_in_the_film's_calculated_static_permittivity_eV": 0.45, "mean_seconds_for_one_hole_on_16_vCPUs,_with_the_last_two_starting_from_r²SCAN's_orbitals": {"the start in PBEsol": 160, "r²SCAN": 256, "LAK": 436, "HSE06": 2090}, "run_times": ["r²SCAN ground state, with core levels and field gradients, in VASP, 2 runs (149 to 150 atoms): 276 to 481 s each on 16 vCPUs (AMD EPYC).", "single points with a core hole in r²SCAN, then LAK, then HSE06, in VASP, 2 runs (149 atoms): 2,330 to 3,556 s each on 16 vCPUs (AMD EPYC, Intel Xeon).", "LAK ground state, with core levels and field gradients, in VASP (149 atoms): 634 s on 16 vCPUs (Intel Xeon).", "HSE06 ground state, with core levels and field gradients, in VASP (149 atoms): 2,635 s on 16 vCPUs (AMD EPYC)."]}